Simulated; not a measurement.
{"property": "XPS core-level shifts at a defect", "host": "bixbyite Sc₂O₃", "formula": "Sc2O3", "space_group": "Ia-3", "defect": "F on a site of O next to F on a site of O", "symbol": "F_O–F_O(0)", "charge": 0, "series": ["Core-level shifts of F in bixbyite Sc₂O₃", "Core-level shifts of the host's atoms around a guest on a site of O next to F on a site of O in bixbyite Sc₂O₃"], "method": "Every value is calculated by DFT, and not measured, in the plane-wave PAW program VASP 6.6.1. The cell has 160 sites, on a lattice from r²SCAN in our DFT code, with one mean-value k-point, a cutoff of 410 eV and the PAW files F, O and Sc_sv. The start is the lowest state of this charge in an earlier search of many sites, shapes and spins, in r²SCAN and HSE06. Its relaxation is in the meta-GGA r²SCAN, as a closed shell. That state's bonds, charges and core levels are used to choose at most three atoms, within 5.5 Å of the defect. On that structure, r²SCAN, the screened hybrid HSE06 and the GGA PBEsol give each one's binding energy as the difference of two total energies (ΔSCF), without and with a whole core hole. Its electron leaves the cell, the valence electrons relax, and the atoms and the other core electrons are held. The hole has no spin, and there is no spin–orbit coupling. Such an energy holds a constant of the PAW file, so only its shift is given, from a reference in the same supercell. Our own code aligns each cell with the perfect one by its far atoms' core levels, and takes out the potential of a charged defect's images, as Kumagai and Oba's point charges (Phys. Rev. B 89, 195205) in the crystal's calculated static permittivity. Bader charges are from critic2, with the smooth valence density summed in the whole density's basins, so they can differ from all-electron ones. The warm-ups start from neutral atoms' density, which in a charged cell draws a harmless warning from VASP's mixer (BRMIX).", "definitions": "A positive shift is to a higher binding energy. It's that between two peaks of one sample, with one Fermi level, in the limit of few defects. A defect that moves the Fermi level also moves all the peaks together, which isn't counted. A charged defect's own potential is counted, with no screening by free carriers or by a nearby defect of the other sign. The initial-state part is from the Kohn–Sham core level in the ground state, and the screening part is the rest, which is negative where the electrons screen the hole better than at the reference. The final state is the one that an SCF with a closed shell reached, and there are no satellites, widths or intensities. Few atoms lie beside a dilute defect, so a shift doesn't show that its peak could be seen. A small v is a vacancy.", "lab_check": "This method missed its lab check, whose mark was a mean miss of 25%. On 36 shifts of a host's atom with one or two known bonds changed, r²SCAN's mean miss was 0.63 eV, or 56% of the measured shifts' mean size (59% in HSE06 and 52% in PBEsol). Of the 34 that were measured at 0.3 eV or more, it gave 33 the right sign and 1 almost no shift, but it gave the smaller shift of Si–H in silicon the wrong sign. All are lines of O, C, Si, Ge or As, so no metal's line was checked, and none was measured at a lone defect in a bulk crystal. They are of the same bond at a surface, at an interface or in a film, where its strain, screening and charge differ. Our shift was too large in 13 of the 14 where our defect was charged (mostly O–H), and too small in 15 of the 22 where it was neutral. On 6 shifts between two forms of a guest, mostly in heavily doped or implanted samples, r²SCAN's mean miss was 2.55 eV (89%), with every sign right. Most of that miss is from two shifts in SiO₂ between forms of opposite charge, which it made about 2.5 times too large.", "known_error": "In our tests in r²SCAN, a cell about twice as large moved 35 shifts at 16 charged defects by a mean 0.02 eV (1.5% of their mean size) and at most 0.08, and 12 shifts at 6 neutral ones by a mean 0.04 eV (6%) and at most 0.15, at a deep defect in silicon. A cutoff of 600 eV with harder PAW files for the light elements moved 20 shifts by a mean 0.01 eV (0.7%). Like atoms' core levels in the perfect cells differ by up to 0.04 eV, and mostly by under 0.01, so a shift of under 0.1 eV means little. Searching 61 defects again, with three times the random moves, found a lower state at 7 of their 183 stable charges (4%).", "lines": [{"line": "F 1s", "atom": "F1", "which": "the defect's own F", "neighbours_in_r²SCAN": "3 Sc at 2.06 to 2.21 Å, 1 F at 2.35 Å and 2 O at 2.39 to 2.62 Å", "Bader_charge_in_r²SCAN_e": -0.83, "against": "the line of F_O(+1) in the same crystal", "shift_eV": {"r²SCAN": -1.68, "HSE06": -1.78, "PBEsol": -1.52}, "agreement_between_methods": "The three methods agree on the sign. They span 0.26 eV, or 16% of their mean size.", "parts_in_r²SCAN_eV": {"initial_state": -1.5, "screening": -0.18}, "alignment_and_images_included_in_r²SCAN_eV": -0.2, "reference_sites_in_r²SCAN": [{"neighbours": "4 Sc at 2.18 to 2.31 Å and 5 O at 2.69 to 2.75 Å", "Bader_charge_e": -0.84}]}, {"line": "F 1s", "atom": "F2", "which": "the defect's own F", "neighbours_in_r²SCAN": "4 Sc at 2.06 to 2.66 Å, 1 F at 2.35 Å and 2 O at 2.59 to 2.66 Å", "Bader_charge_in_r²SCAN_e": -0.82, "against": "the line of F_O(+1) in the same crystal", "shift_eV": {"r²SCAN": -0.76, "HSE06": -0.79, "PBEsol": -0.7}, "agreement_between_methods": "The three methods agree on the sign. They span 0.09 eV, or 12% of their mean size.", "parts_in_r²SCAN_eV": {"initial_state": -0.77, "screening": 0.01}, "alignment_and_images_included_in_r²SCAN_eV": -0.2, "reference_sites_in_r²SCAN": [{"neighbours": "4 Sc at 2.18 to 2.31 Å and 5 O at 2.69 to 2.75 Å", "Bader_charge_e": -0.84}]}, {"line": "Sc 2p", "atom": "Sc3", "which": "the Sc whose bonds the defect changes most, or one of several such, which is on or near a site of its own, 2.0 Å from the nearest part of the defect", "neighbours_in_r²SCAN": "4 O at 2.06 to 2.19 Å and 2 F at 2.06 to 2.66 Å", "Bader_charge_in_r²SCAN_e": 1.83, "against": "the line of Sc on the same kind of site in the perfect crystal", "shift_eV": {"r²SCAN": -1.12, "HSE06": -1.44, "PBEsol": -0.9}, "shift_from_the_mean_line_of_all_its_sites_eV": {"r²SCAN": -1.14, "HSE06": -1.47, "PBEsol": -0.93}, "agreement_between_methods": "The three methods agree on the sign. They span 0.54 eV, or 47% of their mean size.", "parts_in_r²SCAN_eV": {"initial_state": -0.09, "screening": -1.03}, "alignment_and_images_included_in_r²SCAN_eV": 0.01, "reference_sites_in_r²SCAN": [{"share": 0.25, "neighbours": "6 O at 2.12 Å", "Bader_charge_e": 2.08, "shift_from_the_mean_eV": 0.07}, {"is_this_atom's": true, "share": 0.75, "neighbours": "6 O at 2.08 to 2.16 Å", "Bader_charge_e": 2.07, "shift_from_the_mean_eV": -0.02}]}], "structure_in_r²SCAN": {"shape": "One F lies between the sites, with 3 Sc at 2.06 to 2.21 Å, 1 F at 2.35 Å and 2 O at 2.39 to 2.62 Å. One F lies 0.41 Å from a 4-fold site of O, with 4 Sc at 2.06 to 2.66 Å, 1 F at 2.35 Å and 2 O at 2.59 to 2.66 Å. A 4-fold site of O is empty, 1.95 Å from the F and 3.84 Å from the F. Those two atoms are 2.35 Å apart.", "largest_force_eV_per_Å": 0.03, "triplet_above_the_closed_shell_at_this_structure_and_k_point_eV": 0.69, "nearest_and_most_shifted_atoms": {"columns": "atom, x, y and z (Å from the defect's middle), Bader charge (e), and initial-state shift (eV; F 1s, O 1s and Sc 2p) from its own site in the perfect crystal, or for one of the defect's own atoms from its reference", "rows": ["F1 0.239 0.555 -0.255 -0.83 -1.50", "F2 1.328 -1.521 -0.098 -0.82 -0.77", "Sc3 -0.613 -0.421 1.351 +1.83 -0.09", "Sc4 1.989 -2.782 1.391 +2.08 +0.08", "Sc5 -0.795 2.214 -1.156 +1.96 -0.28", "Sc6 -2.974 2.254 1.314 +1.46 -0.41", "Sc7 1.913 -0.074 -1.560 +2.10 +0.29", "Sc8 -2.990 -0.202 -0.822 +1.90 -0.29", "Sc9 -0.174 -2.702 -1.194 +2.08 +0.27", "O10 0.681 1.429 -2.436 -1.34 -0.30", "O11 0.553 -3.952 0.355 -1.38 +0.06", "O12 0.547 0.984 2.306 -1.38 +0.00", "O13 -1.584 -1.639 -0.073 -1.40 +0.18", "O14 0.548 -1.341 -2.634 -1.38 +0.09", "O15 -2.007 3.583 0.008 -1.40 +0.02", "O16 -1.996 0.856 -2.298 -1.39 +0.03", "O17 -1.669 -3.592 -2.217 -1.38 +0.19", "Sc18 1.983 2.281 -3.694 +2.07 -0.29"]}, "references": {"F_O(+1)": "One F lies on a 4-fold site of O, with 4 Sc at 2.18 to 2.31 Å and 5 O at 2.69 to 2.75 Å."}, "primitive_cell_Å": ["4.9169 4.9169 4.9169", "4.9169 -4.9169 -4.9169", "-4.9169 4.9169 -4.9169"], "supercell_matrix": [[1, 2, 1], [-2, -1, -1], [-1, 0, 1]], "nearest_image_Å": 13.9}, "run_times": ["r²SCAN relaxation in VASP, with core levels and a triplet's single point, 2 runs (160 atoms): 1,519 to 1,641 s each on 16 vCPUs (AMD EPYC, Intel Xeon).", "r²SCAN relaxation of the perfect cell in VASP, with core levels (160 atoms): 527 s on 16 vCPUs (AMD EPYC).", "r²SCAN single point in VASP, and its Bader charges in critic2, 3 runs (160 atoms): 238 to 337 s each on 16 vCPUs (AMD EPYC, Intel Xeon).", "r²SCAN single points without a core hole and with each, in VASP, from a semilocal warm-up, 4 runs (160 atoms): 602 to 3,059 s each on 16 vCPUs (AMD EPYC).", "HSE06 single point without a core hole, in VASP, from a semilocal warm-up, 3 runs (160 atoms): 1,720 to 2,168 s each on 16 vCPUs (AMD EPYC, Intel Xeon).", "HSE06 single point with a core hole, in VASP, from a semilocal warm-up, 7 runs (160 atoms): 1,580 to 2,953 s each on 16 vCPUs (AMD EPYC, Intel Xeon).", "PBEsol single points without a core hole and with each, in VASP, from a semilocal warm-up, 4 runs (160 atoms): 275 to 2,317 s each on 16 vCPUs (AMD EPYC, Intel Xeon).", "PBEsol single point without a core hole, in VASP, from a semilocal warm-up (160 atoms): 157 s on 16 vCPUs (AMD EPYC)."]}